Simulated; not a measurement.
{"formula": "YPt2Zn2", "space_group": "I4/mmm", "property": "optical response and colour of a metal", "method": {"name": "r²SCAN", "program": "dft", "known_error": "In our tests on 21 metals, its reflectance near 633 nm missed the measured one by 4 percentage points in the median, but by 19 to 28 in copper, TiN and AuAl₂, and in an earlier test by 38 in VN."}, "notes": ["The spectrum is that of independent particles, without local fields or spin–orbit coupling. The free electrons' damping isn't calculated, but taken as 0.1 eV. The transitions between bands are smeared by 0.1 eV, and their lifetimes, which would smooth peaks and dips, are left out.", "A reflectance is a flat surface's at normal incidence, and the colour is that of its mirror reflection in daylight. They and ε are means over polarisations. The film is free-standing and has that mean ε, and the sunlight is AM1.5G. The sphere is far smaller than the wavelength, and a value for a range is a mean over photon energy.", "The lowest plasmon is taken as the first energy at which ε₁ rises through zero with an ε₂ under 2, or under 5 if that zero is sharp. The strongest peak of energy loss can lie far higher. Over 8 eV ε₁ often grazes zero, so the plasmon can be many eV wide, and another zero could have counted. Its energy hasn't been tested against measurement."], "values": {"unscreened_plasma_energy_of_free_electrons_eV": 5.6, "least_unscreened_plasma_energy_over_polarisations_eV": 5.52, "polarisation_of_plasmon_and_onset": "none, as they are those of the mean ε", "lowest_plasmon_eV": 11.94, "interband_onset_eV": null, "reflectance_percent": {"450 nm": 48, "550 nm": 53, "633 nm": 59, "650 nm": 60}, "permittivity_at_633_nm": {"ε1": -4.0, "ε2": 14}, "interband_ε2": {"0.5 eV": 50, "0.75 eV": 45, "1 eV": 50, "1.25 eV": 26, "1.5 eV": 14, "2 eV": 14, "3 eV": 10, "5 eV": 6.8}, "plasmonic_quality_−ε1/ε2_at_633_nm": 0.29, "colour_CIELAB": {"L*": 79, "a*": 3, "b*": 6, "C*": 7}, "sunlight_absorbed_by_an_opaque_piece_percent": 34, "daylight_through_a_10_nm_film_percent": 33, "width_of_hyperbolic_range_eV": 0.0, "absorption_of_a_small_sphere_in_water_um2_per_um3": {"400 to 700 nm": 22, "700 to 1350 nm": 4.7}, "mean_interband_ε2_from_800_to_2500_nm": 37}, "structure": {"cell": {"a": 3.811, "c": 12.43}, "sites": [["Y", "2a", 0, 0, 0], ["Pt", "4e", 0, 0, 0.3911], ["Zn", "4d", 0, 0.5, 0.25]], "relaxed_in": "r²SCAN", "starting_structure": "a calculated one from the Open Quantum Materials Database"}, "ground_state": {"method": "r²SCAN", "program": "dft", "energy_above_hull_meV_per_atom": 18, "magnetic_order": "none"}, "notes_on_the_results": {"notes": ["The free electrons' plasma energy is 5.60 eV (5.5 across c and 5.8 along c). With the transitions between bands, the lowest plasmon lies at 11.94 eV, where the mean ε₁ rises through zero and ε₂, with the free electrons' part, is 1.6.", "The mean ε₂ of the transitions between bands is already over 1 at 0.3 eV, the lowest energy that is looked at, so no onset is given. A clear window, in which it stays under 1 just above the plasmon, is looked for only where the plasmon lies under 5 eV.", "At 633 nm, by axis, ε is −1.5 + 17i across c and −8.9 + 5.9i along c. Depending on the polarisation, it reflects 53% across c and 72% along c, a contrast of 19 points.", "The absorption of a small sphere of it in water has no strong, clear peak between 0.5 and 5 eV, but rises to 71 μm² per μm³ by 5 eV. The sphere's plasmon needs ε₁ near −3.5 and a small ε₂.", "From 3.61 eV to 4.21 eV, ε₁ is negative for one polarisation and positive for another, and that is the widest of several such stretches. But to count as hyperbolic it has to be larger in size than ε₂ in both, and no such range is 0.05 eV wide. Within that stretch it comes nearest at 3.84 eV, where ε is −1.1 + 8.2i across c and 1.3 + 9.1i along c."]}, "run_times": {"this_property": ["r²SCAN single point with independent-particle optics (5 atoms, 800 k-points, 400-point k-mesh for the optics, 82 bands, k·p interpolation between the k-points): 46 s on 4 vCPUs (AMD EPYC)."]}}